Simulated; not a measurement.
{"formula": "Al2TeSe2", "space_group": "I4_1md", "property": "point defect", "of": {"defect": "Se vacancy"}, "method": {"name": "DD-RSH-CAM supercell at one k-point, with the atoms held where r²SCAN+rVV10 left them after a search in PBEsol, and corrected for its size", "program": "VASP 6.6.1, with our DFT code for the band gap and the permittivities, and pydefect 0.10.1 for the correction", "known_error": "Seven anion vacancies' levels were 0.2 eV from measured ones on average."}, "notes": ["Charges from +2 to −2 were calculated, in a supercell of 50 atoms whose images lie 10.7 Å apart. There, at one mean-value k-point, away from Γ, VASP relaxed 14 defect structures with PBEsol, and then, with r²SCAN+rVV10, the best at each charge that the defect held. A relaxation stops, often at its first step in the second functional, once it is predicted to gain under 4 meV more in the first or 8 meV in the second, and that gain is counted. One that runs out of steps may have up to 50 meV left. The size correction (after Kumagai and Oba) uses a static permittivity of 6.8 to 8.1 by axis.", "Only the nearest neighbours are listed, so longer bonds may be left out.", "The remaining notes are on the crystal's structure and ground state.", "The gap in r²SCAN+rVV10 is typically 20 to 30% too narrow, by our tests.", "With spin–orbit coupling a gap in r²SCAN+rVV10 is usually too narrow, so it needn't be nearer the real one than the gap without."], "values": {"host_band_gap_eV": 3.78, "stable_charges": [2, 0, -1, -2], "transition_levels": [{"charges": "+2/0", "above_valence_band_eV": 1.31, "below_conduction_band_eV": 2.48}, {"charges": "0/-1", "above_valence_band_eV": 2.33, "below_conduction_band_eV": 1.45}, {"charges": "-1/-2", "above_valence_band_eV": 2.82, "below_conduction_band_eV": 0.96}]}, "structure": {"cell": {"a": 7.27, "c": 10.669}, "sites": [["Al", "8b", 0, 0.2213, 0], ["Te", "4a", 0, 0, 0.6017], ["Se", "8b", 0, 0.25, 0.2249]], "relaxed_in": "r²SCAN+rVV10", "starting_structure": "a calculated one, made by putting other elements into a structure from the Materials Project or the Crystallography Open Database and relaxing it with the learned potential PET-OMat"}, "ground_state": {"method": "r²SCAN+rVV10", "program": "our DFT code", "energy_above_hull_meV_per_atom": 0, "magnetic_order": "none"}, "notes_on_the_results": {"notes": ["VASP then ran DD-RSH-CAM on five of the defect's structures and on the perfect cell, with the atoms held. Those are the states that were stable in r²SCAN or might become so, and the hybrid hasn't tested any other charge. The valence-band top is the perfect cell's highest level, moved by r²SCAN's step from its k-point to the true top, and the gap of 3.8 eV is DD-RSH-CAM's by our DFT code. These values leave out spin–orbit coupling, which narrows the ground state's gap by 0.12 eV. DD-RSH-CAM's share of exact exchange falls from 100% at short range to 18% at long range, which is the inverse of the crystal's electronic permittivity, and is half way between at 0.4 Å.", "As the Fermi level rises through the gap, the defect's charge goes from +2 to 0, then −1, then −2. (+2/0) lies 1.31 eV above the valence-band top and 2.48 eV below the conduction-band bottom. It takes more than one electron at once (negative U), and there the charge +1 lies 0.81 eV higher. (0/−1) lies 2.33 eV above the valence-band top and 1.45 eV below the conduction-band bottom. (−1/−2) lies 2.82 eV above the valence-band top and 0.96 eV below the conduction-band bottom.", "Counting from the valence-band top, the study from r²SCAN+rVV10's energies, in HSE06's gap of 3.3 eV, has (+2/0) at 0.87 eV; (0/−1) at 2.02 eV; (−1/−2) at 2.61 eV. That puts (+2/0) 2.41 eV, (0/−1) 1.26 eV and (−1/−2) 0.68 eV below HSE06's conduction-band bottom.", "At a charge of +2, one Al atom nearby moves 1.3 Å away from the site, and then has 2 Se at 2.39 Å and 2 Te at 2.55 to 2.90 Å, while 2 other Al atoms move 1.3 Å away from the site. At a charge of 0, its 3 nearest Al (at first 2.41 to 2.44 Å away) move by 0.2 to 0.4 Å inwards. At a charge of −1, with one unpaired electron and 75% of the atoms' spin on two Al and two Te, its 3 nearest Al (at first 2.41 to 2.44 Å away) move by 0.2 to 0.6 Å inwards. At a charge of −2, its 3 nearest Al (at first 2.41 to 2.44 Å away) move by 0.3 to 0.7 Å inwards."]}, "run_times": {"this_property": ["Our DFT code, r²SCAN DFPT permittivity and Born charges with their ground state (10 atoms, 75 k-points, further k-points of its own for the field's response): 16 s on 16 vCPUs (AMD EPYC).", "Our DFT code, RPA@r²SCAN dielectric matrix at one q-point with its ground state (10 atoms, 4 k-points, 1,176 empty bands, 150 eV screening cutoff): 37 s on 16 vCPUs (AMD EPYC).", "Our DFT code, DD-RSH-CAM single point (10 atoms, 75 k-points): 61 s on 16 vCPUs (Intel Xeon 6975P-C).", "Our DFT code, DD-RSH-CAM's screened stand-in single point with band energies (10 atoms, 75 k-points, bands at 2 k-points): 2.0 min on 16 vCPUs (Intel Xeon).", "Our DFT code, r²SCAN single point, 2 runs (10 atoms): 10 s (75 k-points) and 13 s (5×5×5 k-mesh) on 4 vCPUs (AMD EPYC).", "Our DFT code, r²SCAN single point with band energies, 2 runs (10 atoms, 75 k-points): 21 s (bands at 43 k-points) and 21 s (bands at 28 k-points) on 4 vCPUs (AMD EPYC).", "Our DFT code, HSE06 single point with band energies (10 atoms, 75 k-points, bands at 2 k-points): 1.7 min on 16 vCPUs (Intel Xeon).", "Our DFT code, r²SCAN single point with band energies (10 atoms, 75 k-points, bands at 4 k-points): 13 s on 4 vCPUs (Intel Xeon).", "Our DFT code, r²SCAN DFPT Γ-point phonons, permittivity and Born charges with their ground state (10 atoms, 75 k-points, further k-points of its own for the field's response): 65 s on 16 vCPUs (Intel Xeon).", "pydefect, finite-size charge corrections, 18 runs: 2 to 4 s each on 4 vCPUs, summing to 49 s.", "Its runs, timed or not, include those on the perfect crystal, and the semilocal search for the defect's structures."]}}